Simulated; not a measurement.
{"material": "amorphous SiO₂/largely crystalline HfO₂ with an oxide layer of 75% La and 25% Ga", "family": "dipole layers between amorphous silica and largely crystalline hafnia", "design": {"dopant": "La", "codopant": "Ga", "share": 25}, "added_cations_1e14_per_cm2": {"Ga": 1.81, "La": 5.44}, "method": "Learned potentials made this structure. NEP89 quenched the two films, and PET-MAD relaxed them, and then, with every mass set to 25 u, melted the middle of the stack at 5000 K, held it at 3200 K for 4.5 ps, cooled it to 1400 K in 9 ps and then to 100 K, and relaxed it. r²SCAN at 500 eV (PAW, Γ point, dipole correction) then relaxed it for up to 12 steps, towards 0.12 eV/Å. Atoms tagged 0 stayed where the potentials put them, and those tagged 2 moved as one body. The undoped stacks' and crystalline oxides' values were calculated beforehand in the DFT code, with the same PAW files. A threshold shift is the vacuum step of a blank, which is the same stack with a layer of HfO₂, less this stack's.", "check_against_measurements": "This method missed its check: for six elements, differences between mean shifts were 0.32 V off, where 0.25 was allowed and predicting no change gives 0.44. That supports a large change's direction, and not its size. The other quantities are unchecked. No measured shift was compared for Ga.", "limits": "There is no silicon channel, gate metal or fixed charge, and the layer was put at the interface by hand. The potentials have no explicit long-range electrostatics. PET-MAD's energies favour large dipoles more than r²SCAN's do, so it probably exaggerates differences between layers. The slab's free faces can set its gap. The melt's height is fixed by an assumed volume for each oxide, which the added thickness mostly repeats.", "note": "This is one small glass. Its step scatters from glass to glass by 0.6 to 1.2 V, depending on the layer, so only the mean of many is a prediction. A state's shares are as the DFT code divides it among the atoms, and another division would give other shares.", "zero_of_the_shifts": "The blank only adds HfO₂ to HfO₂, which should shift nothing, yet its vacuum step lies 0.26 ± 0.05 V from that of the stack with no layer, for an unknown cause. So the zero of these shifts is unsure by about that much, and those from the blank were mostly more negative than the measured ones.", "threshold_shift_of_all_cells_V": {"mean": -0.557, "standard_error": 0.062, "cells": 128, "mean_from_the_stack_with_no_layer": -0.292}, "r2SCAN": {"vacuum_step_hafnia_less_silica_eV": -0.021, "slab_gap_eV": 4.038, "highest_filled_state_shares": {"O": 0.95, "Si": 0.0, "Hf": 0.04, "La": 0.0, "Ga": 0.0}, "lowest_empty_state_shares": {"O": 0.37, "Si": 0.06, "Hf": 0.02, "La": 0.52, "Ga": 0.02}, "threshold_shift_V": -0.995, "largest_force_left_eV_per_angstrom": 0.09, "dopants": {"Ga": {"effective_coordination_number": 4.12, "oxygen_bond_angstrom": 1.872, "share_of_its_oxygens_on_Si": 0.44, "share_of_its_oxygens_on_Hf": 0.56}, "La": {"effective_coordination_number": 5.68, "oxygen_bond_angstrom": 2.441, "share_of_its_oxygens_on_Si": 0.43, "share_of_its_oxygens_on_Hf": 0.63}}, "Si_O_Si_bridges": 41, "oxygens_on_one_Si": 14, "O_O_bonds": 0}, "structure_from_the_learned_potentials": {"cell_angstrom": [10.5, 10.5, 30.0], "elements": "O Si O O O Si Si Si Si O O Si O O O O Si O O O O O O Si O Si O O O O O Si O O O O Si O O Si O O Si O Si Si O O O Si Si Si Si O Si Si O Si O O O Si Si O O O O O O O O O O Hf O O O Hf Hf Hf O O O Hf O O O O Hf Hf Hf Hf O Hf Hf O O O O O Hf Hf O O O Hf Hf Hf O O O O O O O Hf O O O O O O O Hf O O Hf Hf Hf O O Hf O O O O Hf O O O O O O Hf O La O O La O O O O O Ga La La O O La La Ga O O", "tags": "10011101111111000001100011010111011110101011100001010001110100000111000122221112212121111111212211222121222122221112111221121212211122112211221211111111111111111111", "positions_angstrom": [[3.61, 1.589, 12.312], [4.524, 10.298, 6.152], [1.972, 4.996, 6.698], [3.215, 10.45, 10.12], [4.958, 5.905, 10.415], [3.061, 3.003, 11.526], [3.104, 3.962, 7.268], [8.966, 5.284, 14.452], [5.922, 8.899, 11.523], [0.539, 8.261, 10.951], [8.589, 4.574, 15.936], [0.339, 9.186, 12.3], [1.899, 2.114, 10.763], [9.694, 3.86, 11.252], [4.598, 0.019, 7.79], [3.506, 0.895, 5.488], [0.924, 6.164, 7.163], [7.426, 4.479, 6.545], [9.435, 8.549, 8.862], [3.037, 5.317, 16.044], [6.853, 10.193, 11.822], [1.912, 10.171, 7.093], [0.801, 6.593, 8.732], [9.848, 1.529, 6.496], [0.074, 5.326, 14.487], [6.136, 5.97, 11.578], [3.828, 8.836, 5.928], [8.091, 1.922, 12.026], [4.62, 3.964, 6.601], [2.604, 4.286, 12.311], [7.304, 4.942, 11.101], [10.321, 7.463, 9.724], [3.237, 8.404, 8.446], [8.306, 1.893, 17.388], [5.46, 5.43, 12.938], [4.301, 7.81, 15.139], [2.535, 0.705, 11.359], [7.57, 10.186, 7.745], [8.308, 4.124, 13.433], [2.565, 8.672, 6.972], [9.415, 10.019, 12.293], [9.697, 3.078, 6.903], [9.217, 3.043, 12.574], [4.904, 8.852, 12.798], [5.242, 8.97, 14.43], [2.15, 1.126, 6.371], [9.974, 0.565, 7.809], [9.91, 5.659, 6.779], [6.497, 2.114, 7.132], [4.709, 4.53, 9.603], [7.138, 0.727, 6.561], [8.286, 0.374, 11.542], [8.919, 4.444, 7.251], [8.658, 4.427, 8.869], [4.135, 9.626, 9.074], [8.771, 4.904, 10.394], [5.319, 9.065, 10.028], [3.994, 3.984, 16.204], [6.092, 4.233, 8.747], [1.574, 10.251, 12.211], [2.488, 2.455, 7.267], [8.942, 10.105, 8.627], [6.124, 3.7, 7.204], [1.508, 7.546, 6.489], [8.492, 1.073, 5.717], [6.711, 7.49, 11.558], [8.656, 0.382, 9.996], [9.346, 6.403, 10.446], [3.309, 4.565, 8.733], [6.03, 0.002, 5.616], [0.724, 1.404, 5.639], [4.458, 3.33, 10.688], [3.631, 2.727, 22.694], [5.381, 3.844, 22.975], [0.134, 5.254, 22.493], [5.374, 5.214, 24.444], [3.241, 2.92, 17.18], [7.153, 10.34, 20.346], [7.111, 5.285, 20.382], [7.134, 1.26, 24.084], [7.131, 0.004, 22.502], [2.871, 0.994, 19.054], [1.88, 10.464, 24.456], [9.058, 2.708, 19.071], [7.128, 7.978, 22.685], [5.672, 0.896, 19.355], [1.66, 6.719, 20.644], [1.743, 9.5, 20.628], [1.532, 8.016, 19.037], [4.097, 10.012, 19.607], [0.163, 5.284, 20.332], [1.65, 1.55, 17.432], [3.619, 5.254, 22.493], [8.95, 8.497, 14.834], [8.884, 3.842, 22.978], [8.878, 5.217, 24.445], [8.862, 9.232, 20.886], [7.509, 9.375, 18.547], [8.886, 10.465, 24.454], [5.381, 10.465, 24.458], [5.378, 9.095, 22.985], [3.686, 6.251, 20.645], [3.628, 0.003, 22.501], [8.641, 1.249, 20.379], [0.133, 2.727, 22.695], [3.624, 6.506, 24.078], [1.881, 3.845, 22.981], [10.43, 10.45, 20.34], [0.133, 0.005, 22.497], [0.127, 7.979, 22.688], [5.385, 2.407, 24.504], [1.873, 7.658, 24.508], [8.96, 4.002, 20.861], [5.426, 4.035, 20.902], [5.487, 9.306, 20.91], [3.632, 1.258, 24.084], [4.204, 3.56, 14.662], [7.434, 4.036, 18.765], [1.941, 0.056, 16.307], [1.884, 2.407, 24.512], [5.379, 7.655, 24.506], [8.732, 6.489, 20.092], [0.248, 1.381, 18.928], [7.126, 6.508, 24.074], [7.126, 1.974, 14.964], [7.124, 5.253, 22.489], [9.157, 1.896, 15.484], [8.879, 9.095, 22.981], [0.133, 1.256, 24.085], [10.097, 2.267, 13.628], [5.42, 4.523, 16.799], [8.773, 7.766, 18.457], [7.135, 2.728, 22.691], [8.874, 7.657, 24.505], [7.168, 6.595, 17.701], [0.369, 2.66, 16.353], [1.877, 9.095, 22.982], [3.626, 7.978, 22.694], [4.61, 9.51, 17.688], [1.844, 4.03, 20.874], [1.878, 5.215, 24.455], [8.882, 2.408, 24.511], [0.205, 6.556, 18.565], [0.127, 6.509, 24.078], [5.634, 6.571, 20.112], [3.255, 5.844, 13.767], [2.405, 7.916, 17.199], [9.03, 10.457, 15.471], [4.734, 6.927, 17.636], [0.203, 8.404, 13.686], [6.814, 8.959, 14.843], [8.269, 6.68, 14.145], [9.394, 7.706, 16.518], [10.377, 9.148, 18.784], [3.281, 9.348, 16.292], [3.741, 3.044, 19.75], [5.919, 2.853, 13.366], [3.495, 5.297, 18.96], [3.58, 8.011, 19.543], [6.546, 0.323, 16.803], [0.671, 5.144, 16.719], [7.224, 4.843, 17.136], [4.6, 10.3, 15.12], [0.038, 4.039, 18.728]]}, "structure_after_r2SCAN": {"cell_angstrom": [10.5, 10.5, 30.0], "elements": "O Si O O O Si Si Si Si O O Si O O O O Si O O O O O O Si O Si O O O O O Si O O O O Si O O Si O O Si O Si Si O O O Si Si Si Si O Si Si O Si O O O Si Si O O O O O O O O O O Hf O O O Hf Hf Hf O O O Hf O O O O Hf Hf Hf Hf O Hf Hf O O O O O Hf Hf O O O Hf Hf Hf O O O O O O O Hf O O O O O O O Hf O O Hf Hf Hf O O Hf O O O O Hf O O O O O O Hf O La O O La O O O O O Ga La La O O La La Ga O O", "tags": "10011101111111000001100011010111011110101011100001010001110100000111000122221112212121111111212211222121222122221112111221121212211122112211221211111111111111111111", "positions_angstrom": [[3.628, 1.594, 12.296], [4.524, 10.298, 6.152], [1.972, 4.996, 6.698], [3.218, 10.463, 10.102], [4.987, 5.907, 10.405], [3.09, 3.012, 11.521], [3.104, 3.962, 7.268], [9.072, 5.259, 14.413], [5.958, 8.889, 11.495], [0.56, 8.298, 10.911], [8.728, 4.531, 15.889], [0.364, 9.2, 12.274], [1.927, 2.137, 10.744], [9.742, 3.838, 11.206], [4.598, 0.019, 7.79], [3.506, 0.895, 5.488], [0.924, 6.164, 7.163], [7.426, 4.479, 6.545], [9.435, 8.549, 8.862], [3.176, 5.305, 16.043], [6.869, 10.199, 11.782], [1.912, 10.171, 7.093], [0.801, 6.593, 8.732], [9.848, 1.529, 6.496], [0.179, 5.309, 14.417], [6.186, 5.969, 11.549], [3.828, 8.836, 5.928], [8.137, 1.919, 12.003], [4.62, 3.964, 6.601], [2.65, 4.314, 12.274], [7.338, 4.928, 11.079], [10.327, 7.469, 9.724], [3.237, 8.404, 8.446], [8.467, 1.857, 17.34], [5.535, 5.436, 12.915], [4.467, 7.748, 15.112], [2.551, 0.729, 11.346], [7.57, 10.186, 7.745], [8.392, 4.117, 13.389], [2.565, 8.672, 6.972], [9.427, 10.002, 12.286], [9.697, 3.078, 6.903], [9.283, 3.027, 12.538], [4.958, 8.823, 12.775], [5.364, 8.926, 14.4], [2.15, 1.126, 6.371], [9.974, 0.565, 7.809], [9.91, 5.659, 6.779], [6.497, 2.114, 7.132], [4.714, 4.53, 9.605], [7.138, 0.727, 6.561], [8.309, 0.369, 11.536], [8.919, 4.444, 7.251], [8.658, 4.427, 8.869], [4.135, 9.626, 9.074], [8.807, 4.896, 10.392], [5.324, 9.059, 10.012], [4.135, 3.978, 16.182], [6.092, 4.233, 8.747], [1.583, 10.274, 12.184], [2.488, 2.455, 7.267], [8.942, 10.105, 8.627], [6.124, 3.7, 7.204], [1.508, 7.546, 6.489], [8.492, 1.073, 5.717], [6.764, 7.488, 11.5], [8.688, 0.383, 9.991], [9.379, 6.397, 10.454], [3.309, 4.565, 8.733], [6.03, 0.002, 5.616], [0.724, 1.404, 5.639], [4.483, 3.318, 10.67], [3.848, 2.671, 22.637], [5.598, 3.788, 22.918], [0.351, 5.198, 22.436], [5.591, 5.159, 24.387], [3.402, 2.91, 17.159], [7.348, 10.287, 20.294], [7.314, 5.246, 20.336], [7.351, 1.205, 24.028], [7.348, -0.052, 22.446], [3.066, 0.974, 18.998], [2.097, 10.409, 24.4], [9.246, 2.658, 19.034], [7.345, 7.922, 22.628], [5.868, 0.841, 19.29], [1.872, 6.665, 20.6], [1.97, 9.477, 20.55], [1.731, 7.968, 18.994], [4.266, 9.973, 19.588], [0.378, 5.224, 20.279], [1.818, 1.547, 17.405], [3.836, 5.199, 22.436], [9.059, 8.449, 14.821], [9.102, 3.787, 22.921], [9.095, 5.161, 24.388], [9.059, 9.174, 20.822], [7.693, 9.319, 18.488], [9.103, 10.409, 24.398], [5.598, 10.41, 24.401], [5.596, 9.04, 22.928], [3.9, 6.229, 20.615], [3.845, -0.053, 22.444], [8.836, 1.189, 20.326], [0.35, 2.672, 22.639], [3.842, 6.45, 24.022], [2.098, 3.789, 22.924], [10.626, 10.402, 20.286], [0.35, -0.051, 22.44], [0.344, 7.923, 22.632], [5.602, 2.352, 24.447], [2.09, 7.602, 24.451], [9.173, 3.942, 20.799], [5.662, 3.978, 20.848], [5.684, 9.266, 20.855], [3.849, 1.202, 24.028], [4.293, 3.539, 14.637], [7.617, 3.98, 18.721], [2.098, 0.049, 16.295], [2.101, 2.351, 24.455], [5.596, 7.599, 24.45], [8.952, 6.431, 20.055], [0.426, 1.34, 18.889], [7.343, 6.452, 24.017], [7.261, 1.947, 14.919], [7.341, 5.198, 22.432], [9.306, 1.844, 15.451], [9.096, 9.04, 22.924], [0.35, 1.2, 24.028], [10.179, 2.239, 13.564], [5.583, 4.49, 16.735], [8.968, 7.722, 18.438], [7.352, 2.673, 22.634], [9.092, 7.602, 24.448], [7.356, 6.538, 17.694], [0.519, 2.611, 16.289], [2.094, 9.04, 22.925], [3.844, 7.922, 22.637], [4.766, 9.477, 17.651], [2.046, 3.96, 20.811], [2.095, 5.16, 24.398], [9.099, 2.352, 24.454], [0.409, 6.507, 18.522], [0.344, 6.454, 24.021], [5.851, 6.548, 20.101], [3.358, 5.836, 13.766], [2.568, 7.896, 17.157], [9.136, 10.409, 15.45], [4.935, 6.908, 17.613], [0.274, 8.387, 13.641], [6.943, 8.925, 14.775], [8.352, 6.648, 14.12], [9.559, 7.642, 16.479], [10.572, 9.096, 18.743], [3.423, 9.332, 16.276], [3.95, 3.015, 19.712], [6.022, 2.835, 13.371], [3.727, 5.276, 18.922], [3.784, 7.971, 19.507], [6.713, 0.28, 16.795], [0.791, 5.116, 16.662], [7.382, 4.796, 17.106], [4.732, 10.259, 15.088], [0.231, 3.981, 18.664]]}, "run_times": ["melt and quench of 2 cells with the learned potential PET-MAD, 64 runs (164 atoms): 2,234 to 7,259 s each on 4 vCPUs (AMD EPYC, Intel Xeon).", "r²SCAN relaxation, 128 runs (164 atoms): 120 to 1,363 s each on 16 vCPUs (AMD EPYC, Intel Xeon).", "HSE06 single point, 4 runs (164 atoms): 431 to 812 s each on 16 vCPUs (AMD EPYC, Intel Xeon)."]}